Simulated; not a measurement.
{"formula": "FeSb2S4", "space_group": "Pnma", "property": "the elastic constants, and the bulk, shear and Young's moduli, in a hybrid", "method": {"name": "small strains in a hybrid, starting from the crystal as relaxed in r²SCANh", "program": "dft", "run_in": "r²SCANh", "as_run": ["The DFT code strained the relaxed crystal in r²SCANh. Its stresses aren't corrected for its coarse k-mesh, since we make no such correction for a magnetic insulator."], "by_quantity": ["bulk modulus: r²SCANh, Hill's mean"], "in_general": "The crystal is strained slightly along each independent direction, in the hybrid that relaxed it and its own magnetic order. Each cell's atoms are relaxed on a coarse k-mesh, and r²SCAN's change of stress on a fine one corrects for that, except in a magnetic or correlated insulator, or where a strain nearly closes r²SCAN's gap. The moduli are Hill's means at 0 K. The DFT code relaxes the crystal and each strained cell's atoms, and gives the stresses. Our own scripts combine them and fit the constants."}, "notes": ["The DFT code strained the relaxed crystal in r²SCANh. Its stresses aren't corrected for its coarse k-mesh, since we make no such correction for a magnetic insulator."], "values": {"bulk_modulus_in_GPa": 31, "shear_modulus_in_GPa": 19, "Young's_modulus_in_GPa": 48}, "structure": {"cell": {"a": 11.672, "b": 3.762, "c": 14.538}, "sites": [["Fe", "4c", 0.1785, 0.25, 0.1643], ["Sb", "4c", 0.0432, 0.25, 0.6219], ["Sb", "4c", 0.3557, 0.25, 0.4427], ["S", "4c", 0.0697, 0.25, 0.3093], ["S", "4c", 0.2033, 0.25, 0.7267], ["S", "4c", 0.271, 0.25, 0.007], ["S", "4c", 0.4504, 0.25, 0.5947]], "relaxed_in": "r²SCANh", "starting_structure": "a measured one from the Crystallography Open Database"}, "notes_on_the_results": {"notes": ["Elastic constants in GPa (atoms relaxed under strains of about 1%, x along a and y in the plane of a and b, averaged over magnetic domains): C₁₁ = 45.9, C₁₂ = 27.6, C₁₃ = 17.2, C₂₂ = 103, C₂₃ = 21.8, C₃₃ = 33.3, C₄₄ = 19.5, C₅₅ = 16.4, C₆₆ = 31.6.", "A polycrystal, by Hill's mean: bulk modulus 31.2 GPa, shear modulus 19.5 GPa, Young's modulus 48.3 GPa, Poisson's ratio 0.24."]}, "run_times": {"this_calculation": ["r²SCANh relaxation in a fixed cell for the elastic constants, 9 runs (56 atoms, 2 k-points, spin-polarised): from 83 s (4 steps) to 3.6 min (7 steps) on 32 vCPUs, summing to 20 min."]}}